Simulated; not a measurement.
{"formula": "FeCo6Ge3", "space_group": "P2_1/m", "property": "orbital make-up of the electronic states", "method": {"name": "r²SCAN, with Löwdin's projections of the states", "program": "our DFT code", "known_error": "In our tests on 61 crystals, our DFT code and VASP agreed within 0.05 eV on a centre and 1 point on a share nine times in ten, but another choice of orbitals often changes a share by 10 to 60% of itself, and typically moves a centre by 0.1 eV, or by 0.3 for an early metal's d and 0.7 for a metal's p."}, "notes": ["Our DFT code projects the states on free atoms' orbitals, made orthogonal by Löwdin's method, and our own script averages over energy, so counts and shares are approximate.", "A shell's centre is the mean energy of the middle 80% of its filled states, over all its element's atoms, and its marks are the means around their 10% and 90% points. Its count includes its share of the bonds, so a formally empty shell has one too.", "Energies are from the Fermi level, and states are counted down to −12 eV, or −17 for Ge 4s and Ge 4p. A shell may have gaps between its marks, so its centre is a mean and needn't be a level. Weight in a distant band can pull a mark far out, and the centre too.", "Densities of states are of both spins, and are converged to about 5%, except beside narrow peaks and in dips. Those at the Fermi level are averaged over about 0.1 eV, so beside a steep edge they take in its tail.", "The rest of the states lies in shells that aren't named, such as most elements' outer s, or in no orbital, as between the atoms. Most metals' empty p shells aren't projected on, so their neighbours' counts and shares take in part of that weight.", "The remaining notes are on the crystal's structure and ground state.", "r²SCAN puts the magnetic metals Cr, Fe and Co too low in energy beside many of their compounds, so one that has been made can seem unstable, most of all where that element is among its competing phases.", "r²SCAN can give a metal moments that are too large, or that the real one lacks, and can choose the wrong order."], "caution": "The crystal's structure or ground state is in some doubt; see the notes after the results.", "values": {"filled_shells": {"Fe 3d": {"electrons_per_atom": 6.6, "centre_eV": -3.68, "lower_mark_eV": -5.5, "upper_mark_eV": -1.8}, "Co 3d": {"electrons_per_atom": 7.9, "centre_eV": -2.64, "lower_mark_eV": -4.9, "upper_mark_eV": -1.0}, "Ge 4s": {"electrons_per_atom": 1.4, "centre_eV": -9.99, "lower_mark_eV": -12.7, "upper_mark_eV": -3.9}, "Ge 4p": {"electrons_per_atom": 3.0, "centre_eV": -5.1, "lower_mark_eV": -9.0, "upper_mark_eV": -1.8}}, "states_at_the_fermi_level_per_eV_per_atom": 0.39, "mean_states_per_eV_per_atom_in_ranges_from_the_fermi_level": {"−1.5 to 0 eV": 0.84, "−0.3 to 0 eV": 0.32, "0 to 0.3 eV": 0.42, "0 to 1.5 eV": 0.83}, "shares_at_the_fermi_level_percent": {"Co 3d": 66, "Ge 4p": 13, "Fe 3d": 6, "Ge 4s": 5, "the rest": 11}, "states_at_the_fermi_level_per_eV_per_atom_of_its_element": {"Fe 3d": 0.22, "Co 3d": 0.43, "Ge 4s": 0.067, "Ge 4p": 0.16}}, "structure": {"cell": {"a": 7.001, "b": 4.075, "c": 8.632, "beta": 107.9}, "sites": [["Fe", "2e", 0.0521, 0.25, 0.4022], ["Co", "2e", 0.1435, 0.25, 0.7021], ["Co", "2e", 0.3486, 0.25, 0.304], ["Co", "2e", 0.5474, 0.25, 0.9042], ["Co", "2e", 0.7534, 0.25, 0.4981], ["Co", "2e", 0.8452, 0.25, 0.7969], ["Co", "2e", 0.9506, 0.25, 0.104], ["Ge", "2e", 0.2354, 0.25, 0.0063], ["Ge", "2e", 0.4548, 0.25, 0.6059], ["Ge", "2e", 0.6569, 0.25, 0.2009]], "relaxed_in": "r²SCAN", "starting_structure": "a calculated one from the Alexandria database"}, "ground_state": {"method": "r²SCAN", "program": "our DFT code", "energy_above_hull_meV_per_atom": 123, "magnetic_order": "ferromagnetic"}, "notes_on_the_results": {"notes": ["Within 1.5 eV of the Fermi level the density of states, per eV and atom and averaged over about 0.1 eV, is highest (1.58) at −1.30 eV. Within 1.5 eV of the Fermi level it is lowest (0.31) at −0.15 eV.", "The remaining notes are on the crystal's structure and ground state.", "The crystal's relaxation moved far from the starting structure."]}, "run_times": {"this_property": ["Our DFT code, r²SCAN single point with density of states, with its SCF unconverged (20 atoms, 270 k-points, 1,280-point k-mesh for the density of states, spin-polarised): 4.7 min on 16 vCPUs (AMD EPYC).", "Our DFT code, r²SCAN single point with density of states (20 atoms, 270 k-points, 1,280-point k-mesh for the density of states, spin-polarised): 9.3 min on 32 vCPUs (Intel Xeon).", "Together these used 6.2 vCPU-hours."]}}